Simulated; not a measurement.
{"formula": "Ru2Sb3P", "space_group": "Pm", "property": "effective masses", "method": {"name": "r²SCAN without spin–orbit coupling or phonons, as the bare bands' conductivity masses, averaged over each edge's carriers at 300 K", "program": "The DFT code and BoltzTraP2 26.3.1", "known_error": "Our tests don't cover masses that fail their checks, or that are from a gap under 0.1 eV."}, "notes": ["Carrier masses, by BoltzTraP2 on the DFT code's bands in r²SCAN without spin–orbit coupling, whose gap is 0.05 eV. They are averaged over the carriers in all of a band edge's valleys at 300 K, with one relaxation time. Below, k is in the reciprocal axes of the conventional cell. The figures in these notes are only a guide, and aren't given as values."], "caution": "Some of these results are doubtful; see the notes after them.", "structure": {"cell": {"a": 5.785, "b": 3.141, "c": 6.535, "beta": 92.05}, "sites": [["Ru", "1a", 0, 0, 0], ["Ru", "1b", 0.4575, 0.5, 0.4652], ["Sb", "1a", 0.1529, 0, 0.6305], ["Sb", "1a", 0.7867, 0, 0.3438], ["Sb", "1b", 0.6365, 0.5, 0.8585], ["P", "1b", 0.2821, 0.5, 0.1288]], "relaxed_in": "r²SCAN", "starting_structure": "a calculated one from the Open Quantum Materials Database"}, "values": {"electron_mass_mₑ": null, "hole_mass_mₑ": null}, "ground_state": {"method": "r²SCAN", "program": "dft", "energy_above_hull_meV_per_atom": 88, "magnetic_order": "none"}, "notes_on_the_results": {"notes": ["Electrons, whose edge lies at a point near k = (0, 0.29, 0): 0.52 mₑ at 9° from the normal to the bc plane, 0.60 along b and 1.78 at 9° from c, with a harmonic mean of 0.72. Their density-of-states mass, with all bands and valleys, is 1.30 mₑ. At the edge's own wavevector, the next band lies 0.85 eV higher. Among the states within 0.1 eV of the edge, that vertical distance falls to about 0.53 eV.", "Holes, whose edge lies at the zone-boundary point k = (0.5, 0.5, −0.5): 0.33 mₑ at 18° from the normal to the ab plane, 0.45 at 18° from a and 0.62 along b, with a harmonic mean of 0.44. Their density-of-states mass, with all bands and valleys, is 0.48 mₑ. At the edge's own wavevector, the next band lies 0.26 eV lower. Among the states within 0.1 eV of the edge, that vertical distance falls to about 0.23 eV.", "With a gap under 0.1 eV the masses are unsure, since a slight error in the levels could close it, or change a light mass greatly.", "The remaining notes are on the crystal's structure and ground state.", "In r²SCAN, a gap as narrow as this crystal's is often half the real one, or less."]}, "run_times": {"this_property": ["r²SCAN single point with band energies, 3 runs (6 atoms, 192 k-points): from 9 s (bands at 1 k-point) to 19 s (bands at 271 k-points) on 4 vCPUs (AMD EPYC), summing to 43 s.", "r²SCAN single point with band energies, 3 runs (6 atoms, 192 k-points): from 7 s to 13 s (both of those: bands at 320 k-points) on 16 vCPUs (AMD EPYC), summing to 28 s.", "BoltzTraP2, band interpolation and Boltzmann transport (6 atoms, 3 bands, 655 irreducible k-points): 10 s on 4 vCPUs (AMD EPYC).", "Together these used 11 vCPU-minutes."]}}